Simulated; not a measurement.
{"formula": "In3Ga4Sn2", "space_group": "P-1", "property": "optical response and colour of a metal", "method": {"name": "r²SCAN", "program": "dft", "known_error": "In our tests on 21 metals, its reflectance near 633 nm missed the measured one by 4 percentage points in the median, but by 19 to 28 in copper, TiN and AuAl₂, and in an earlier test by 38 in VN."}, "notes": ["The spectrum is that of independent particles, without local fields or spin–orbit coupling. The free electrons' damping isn't calculated, but taken as 0.1 eV. The transitions between bands are smeared by 0.1 eV, and their lifetimes, which would smooth peaks and dips, are left out.", "A reflectance is a flat surface's at normal incidence, and the colour is that of its mirror reflection in daylight. They and ε are means over polarisations. The film is free-standing and has that mean ε, and the sunlight is AM1.5G. The sphere is far smaller than the wavelength, and a value for a range is a mean over photon energy.", "The lowest plasmon is taken as the first energy at which ε₁ rises through zero with an ε₂ under 2, or under 5 if that zero is sharp. The strongest peak of energy loss can lie far higher. Over 8 eV ε₁ often grazes zero, so the plasmon can be many eV wide, and another zero could have counted. Its energy hasn't been tested against measurement.", "The remaining notes are on the crystal's structure and ground state.", "r²SCAN puts grey tin, the reference for Sn, about 0.1 eV per atom too far below white tin, the metal (against the real difference in Mehl et al., arXiv:2010.07168). So a metal's formation energy can be about 0.1 eV too high for each Sn atom, as our fit to measured intermetallics also finds, with a wide scatter. That changes its energy above the hull only where elemental Sn is a competing phase."], "caution": "The crystal's structure or ground state is in some doubt; see the notes after the results.", "structure": {"cell": {"a": 5.126, "b": 6.464, "c": 8.244, "alpha": 113.73, "beta": 99.34, "gamma": 111.81}, "sites": [["In", "1a", 0, 0, 0], ["In", "2i", 0.455, 1.0206, 0.783], ["Ga", "2i", 0.1325, 0.2454, 0.581], ["Ga", "2i", 0.194, 0.423, 0.938], ["Sn", "2i", 0.2463, 0.5214, 0.3699]], "relaxed_in": "r²SCAN", "starting_structure": "a calculated one from the Alexandria database"}, "values": {"unscreened_plasma_energy_of_free_electrons_eV": 6.36, "least_unscreened_plasma_energy_over_polarisations_eV": 5.15, "polarisation_of_plasmon_and_onset": "in the direction in which the crystal conducts best", "lowest_plasmon_eV": 12.49, "interband_onset_eV": null, "reflectance_percent": {"450 nm": 82, "550 nm": 80, "633 nm": 81, "650 nm": 81}, "permittivity_at_633_nm": {"ε1": -31, "ε2": 27}, "interband_ε2": {"0.5 eV": 191, "0.75 eV": 117, "1 eV": 86, "1.25 eV": 62, "1.5 eV": 45, "2 eV": 26, "3 eV": 10, "5 eV": 2.2}, "plasmonic_quality_−ε1/ε2_at_633_nm": 1.2, "colour_CIELAB": {"L*": 92, "a*": 0, "b*": -1, "C*": 1}, "sunlight_absorbed_by_an_opaque_piece_percent": 18, "daylight_through_a_10_nm_film_percent": 12, "width_of_hyperbolic_range_eV": 0.0, "absorption_of_a_small_sphere_in_water_um2_per_um3": {"400 to 700 nm": 5.9, "700 to 1350 nm": 1.6}, "mean_interband_ε2_from_800_to_2500_nm": 92}, "ground_state": {"method": "r²SCAN", "program": "dft", "energy_above_hull_meV_per_atom": 101, "magnetic_order": "none"}, "notes_on_the_results": {"notes": ["The free electrons' plasma energy is 6.36 eV (7.7 at 34° from a, 6.0 at 56° from c and 5.1 at 43° from c). The plasmon is given for light polarised in the direction in which the crystal conducts best. With the transitions between bands, the lowest plasmon lies at 12.49 eV, where that polarisation's ε₁ rises through zero and ε₂, with the free electrons' part, is 0.13.", "For light polarised in the direction in which the crystal conducts best, the ε₂ of the transitions between bands is already over 1 at 0.3 eV, the lowest energy that is looked at, so no onset is given. A clear window, in which it stays under 1 just above the plasmon, is looked for only where the plasmon lies under 5 eV.", "At 633 nm, by axis, ε is −41 + 22i at 35° from a, −32 + 27i at 41° from c and −21 + 32i at 42° from b. Depending on the polarisation, the reflectance runs from 74 to 87%, a contrast of 13 points.", "The absorption of a small sphere of it in water has no strong, clear peak between 0.5 and 5 eV, but rises to 72 μm² per μm³ by 5 eV. The sphere's plasmon needs ε₁ near −3.5 and a small ε₂.", "The remaining notes are on the crystal's structure and ground state.", "The crystal's relaxation moved far from the starting structure.", "Started from a learned potential's guess instead, DFT relaxes the crystal into another form, with space group P-1 and 23.32 Å³ per atom, which is 4 meV per atom lower."]}, "run_times": {"this_property": ["r²SCAN single point with independent-particle optics (9 atoms, 336 k-points, 168-point k-mesh for the optics, 122 bands, k·p interpolation between the k-points): 57 s on 16 vCPUs (AMD EPYC)."]}}